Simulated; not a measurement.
{"formula": "Gd7CoI12", "space_group": "P1", "property": "band gap", "method": {"name": "HSE06, without phonons or spin–orbit coupling, but for the values that name the coupling", "program": "dft", "known_error": "In our tests on 44 magnetic insulators of 3d metals, HSE06 missed the measured gap, mostly an edge of absorption, by 0.7 eV on average, and was usually too wide."}, "notes": ["HSE06 can hold up moments and open a false gap in a compound that is really a metal, as many with one d electron or a mixed valence are.", "That is with the moments along c, and is only an estimate, since a magnet's band edges may be other states in the two methods.", "Coordinates of k are in the reciprocal axes of the conventional cell.", "The remaining notes are on the crystal's structure and ground state.", "r²SCAN+rVV10 can choose the wrong magnetic order, or give one to a crystal that really has none."], "caution": "The crystal's structure or ground state is in some doubt; see the notes after the results.", "values": {"band_gap_eV": 0.48, "gap_type": "direct", "valence_top_at": "zone-boundary point k = (0, 0.5, −0.5)", "conduction_bottom_at": "zone-boundary point k = (0, 0.5, −0.5)", "least_direct_gap_eV": 0.48, "band_gap_with_spin_orbit_eV": 0.47}, "structure": {"cell": {"a": 9.592, "b": 9.616, "c": 9.651, "alpha": 107.54, "beta": 107.38, "gamma": 107.6}, "sites": [["Gd", "1a", 0, 0, 0], ["Gd", "1a", 0.0603, 0.6032, 0.202], ["Gd", "1a", 0.1342, 0.3341, 0.4107], ["Gd", "1a", 0.3268, 0.3993, 0.1318], ["Gd", "1a", 0.5565, 0.828, 0.6244], ["Gd", "1a", 0.7354, 0.2028, 0.0707], ["Gd", "1a", 0.9232, 0.2623, 0.7938], ["Co", "1a", 0.0328, 0.3027, 0.1059], ["I", "1a", 0.109, 0.9843, 0.3324], ["I", "1a", 0.1958, 0.6987, 0.5765], ["I", "1a", 0.2621, 0.3836, 0.7874], ["I", "1a", 0.353, 0.0726, 0.0299], ["I", "1a", 0.4269, 0.7766, 0.266], ["I", "1a", 0.5071, 0.4673, 0.4968], ["I", "1a", 0.5535, 0.1604, 0.7125], ["I", "1a", 0.6401, 0.8277, 0.957], ["I", "1a", 0.7121, 0.5322, 0.179], ["I", "1a", 0.799, 0.2273, 0.4204], ["I", "1a", 0.8906, 0.9078, 0.6265], ["I", "1a", 0.9598, 0.6218, 0.8725]], "relaxed_in": "r²SCAN+rVV10", "starting_structure": "a calculated one from the Open Quantum Materials Database"}, "ground_state": {"method": "r²SCAN+rVV10", "program": "dft", "energy_above_hull_meV_per_atom": 9, "band_gap_eV": 0.11, "band_gap_with_spin_orbit_eV": 0.1, "magnetic_order": "ferrimagnetic"}, "notes_on_the_results": {"notes": ["Both edges belong to the minority spin.", "The gap with spin–orbit coupling is HSE06's, less the 0.01 eV that the coupling takes from the gap in r²SCAN+rVV10 on this structure.", "The coupling changes the ground state's gap by at most a third, and on average narrows its direct gaps by under a third of the least one, so the bands are taken not to be inverted by it.", "The remaining notes are on the crystal's structure and ground state.", "The crystal's relaxation began in space group R-3 with 20 atoms in the primitive cell, and didn't keep that symmetry.", "The ground state's band edges weren't searched for again with spin–orbit coupling, so its gap with that may be too wide."]}, "run_times": {"this_property": ["HSE06 single point with band energies, 3 runs (20 atoms, 12 k-points, spin-polarised): from 2.4 min (bands at 6 k-points) to 3.3 min (bands at 7 k-points) on 32 vCPUs (AMD EPYC), summing to 8.6 min.", "PBEsol+U single point, 4 runs (20 atoms, 8 k-points, spin-polarised): 53 to 61 s each on 4 vCPUs (AMD EPYC), summing to 3.8 min.", "PBEsol+U search for the lowest filling of the orbitals (20 atoms, 8 k-points, spin-polarised, light settings): 7.8 min on 4 vCPUs (AMD EPYC).", "Together these used 5.4 vCPU-hours."]}}